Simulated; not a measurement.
{"film": "amorphous InGaZnO₄", "defect": "an oxygen vacancy", "method": "Plane-wave PAW DFT in VASP 6.6.1, with the potentials In_d, Ga_d_GW, Zn, O and H, at 450 eV, in a periodic amorphous cell of about 72 metal atoms, made self-consistent at the one k-point (¼, ¼, ¼). Each run begins with a rough one in PBEsol, which in a charged cell gives a BRMIX warning, as it starts from neutral atoms. Every run is a single point at a structure that r²SCAN relaxed in our DFT code, in a cell that a learned potential had quenched. A defect's structure is a minimum from a search about one site. It needn't be the lowest there, nor its charge the stable one. The cell has one defect for about 100 O, and a uniform background cancels any charge. Its O are matched to the perfect film's by the least movement, which also names any vacant site, and a distance from the defect is from the nearest of that site and its H. r²SCAN and LAK are meta-GGAs, and HSE06 is a screened hybrid. A quadrupole coupling, as NMR sees it, is C_Q = eQV_zz/h, where V_zz is the largest principal value in size of the electric field gradient at the nucleus, with the atoms at rest and no spin. η is that tensor's asymmetry, from 0 to 1, and near 1 the sign of C_Q means little. Q is 2.85783 for ²H, −25.58 for ¹⁷O, 772 for ¹¹⁵In, 107 for ⁷¹Ga and 122 for ⁶⁷Zn, in mb (Pyykkö, Mol. Phys. 116, 1328, 2018), the last good to 8%. The cores are frozen, so their polarisation is left out. The atoms described are any H, any hydroxyl's O, the nearest metal to any H on metal and, where electrons are trapped, the nearby metal or pair of metals whose spheres gain most s electrons in r²SCAN. Beside an H, those must also match the metals that hold the electrons in our DFT code. If that leaves no O or no metal, the most changed one is added, which is that within 4 Å whose 1s level the defect moves most, up or down. In, Ga and Zn count as bonded to O within 2.65, 2.35 and 2.5 Å, and to H within 2.45, 2.2 and 2.25, and H to O within 1.3.", "film's_making": "The film is modelled by 8 cubic, periodic and stoichiometric cells of 168 atoms, with no surface and no hydrogen of their own. A learned potential cooled each from a melt, at 10 K/ps from 1,900 to 700 K, at no pressure. r²SCAN relaxed the cells to zero pressure, though a cube keeps a shear stress of about 1 GPa, and aged them: it put a vacancy (neutral, and +2) or a proton at each O, or a hydride beside each metal atom, relaxed, undid that and relaxed again, and kept any form that was over 0.04 eV lower with no O–O or metal–metal bond. A wider search can still find lower ones. A sputtered or ALD film isn't made so, and its structure may differ.", "known_errors": "Against PySCF's r²SCAN with all electrons in 11 small molecules, the gradients at In, Ga and Zn were on average 10 to 12% too small with the usual potentials, and 2 to 4% with semicore ones, which free the next s and p shells. With either they were about 4% too small at O, and 3% too large at H. In four cells of amorphous InGaZnO₄, semicore potentials raised In's by 10%, Ga's by 9% and Zn's by 4%. No value here is corrected for that. In five defects' cells with the usual potentials, a cutoff of 600 eV or four k-points moved an element's in r²SCAN by under 1% on average. No larger cell was tried, and no second code has repeated a film.", "lab_check": "Against seven measured couplings of Zn, Ga and O in crystalline oxides and hydroxides, r²SCAN's median miss was 20%, which misses our bar of 15%, LAK's 20% and HSE06's 18%. r²SCAN's were 20 to 26% too small at three Ga, 43% at the one Zn, and up to 17% too large at three O. With semicore potentials, which we tried afterwards, its median miss was 18%. We found none at In or H, or in a film.", "series": "Quadrupole couplings: oxygen vacancies in amorphous InGaZnO₄", "cell": {"name": "cell 5, site 74", "atoms_with_no_defect": "In24 Ga24 Zn24 O96", "side_Å": 12.84, "film's_density_g/cm³": 5.84}, "charge": "0", "metals_about_the_vacant_site_in_the_perfect_film": "InZn3", "atoms_within_4_Å_of_the_defect_or_described_below,_by_their_numbers_in_this_cell,_xyz_in_Å": "the vacant site: 0.00 0.00 0.00; In 22: -0.08 -1.61 -0.17; Zn 50: -0.99 0.70 -1.34; Zn 59: 2.12 0.54 0.17; O 106: 1.15 2.18 0.61; Zn 49: -0.15 1.73 1.92; O 132: -1.50 0.35 2.24; O 127: 2.02 -1.73 -0.73; O 131: 0.13 -2.15 2.02; O 90: -2.40 1.82 -0.33; O 107: -0.04 2.29 -2.12; O 141: -2.88 -0.69 -1.14; In 10: -3.10 -0.02 0.77; O 129: 2.75 -0.45 1.74; Ga 26: -1.38 -1.43 2.82; O 138: -0.81 -2.51 -2.21; O 73: 2.91 1.36 -1.34; Ga 45: 0.93 3.24 -0.92; O 166: -1.28 0.21 -3.37; O 89: -1.96 -3.07 0.20; Ga 36: -2.58 -2.43 -1.58; O 126: 1.03 1.25 3.54; Zn 48: 3.17 -2.15 0.82", "about_this_form": ["In r²SCAN this form's highest filled level lies 0.3 to 0.7 eV under the conduction edge. "], "nuclei": [{"nucleus": "¹⁷O of atom 106", "is": "the most changed O within 4 Å", "neighbours_(and_how_many_O_each_metal_has)": "Ga at 1.87 Å (4 O), Zn at 1.89 Å (4 O), Zn at 1.96 Å (4 O)", "from_the_defect_Å": 2.54, "in_the_perfect_film": "Ga at 1.87 Å (4 O), Zn at 1.94 Å (5 O), Zn at 2.07 Å (4 O)", "moved_from_there_Å": 0.32, "in_the_perfect_film_in_r²SCAN": {"C_Q_MHz": -4.4, "η": 0.22}, "C_Q_MHz": {"r²SCAN": -4.32, "LAK": -4.1, "HSE06": -4.47}, "η": {"r²SCAN": 0.74, "LAK": 0.69, "HSE06": 0.74}}, {"nucleus": "¹¹⁵In of atom 22", "is": "a metal with a share of the trapped electrons", "neighbours": "O at 2.18, 2.27, 2.35 and 2.41 Å; nearest metal Zn at 2.74 Å", "from_the_defect_Å": 1.62, "in_the_perfect_film": "O at 2.09, 2.13, 2.19, 2.22, 2.24 and 2.47 Å; nearest metal Ga at 2.99 Å", "moved_from_there_Å": 0.49, "s_electrons_gained_in_r²SCAN": 0.19, "in_the_perfect_film_in_r²SCAN": {"C_Q_MHz": 135, "η": 0.72}, "C_Q_MHz": {"r²SCAN": -107, "LAK": -126, "HSE06": -121}, "η": {"r²SCAN": 0.74, "LAK": 0.6, "HSE06": 0.67}}], "other_atoms_within_4_Å": {"columns": "the atom (and its neighbours), its distance from the defect in Å, C_Q in MHz in the perfect film in r²SCAN, the same here in r²SCAN, LAK and HSE06, and η here in r²SCAN", "rows": ["Zn 50 (4 O, was 5 O) 1.80 -13.2 -12.3 -12.7 -12.8 0.82", "Zn 59 (4 O) 2.19 -16.1 36.1 36.5 36.3 0.45", "Zn 49 (4 O, was 5 O) 2.58 -31.5 -25.8 -26.2 -27.0 0.36", "O 132 (InGaZn2) 2.72 -1.75 1.79 1.68 1.95 0.82", "O 127 (InGaZn2, was InGaZn) 2.76 3.95 3.35 3.18 3.44 0.71", "O 131 (In2Ga) 2.95 -4.08 -3.29 -3.23 -3.41 0.71", "O 90 (InGaZn2) 3.02 -2.50 2.57 2.43 2.57 0.92", "O 107 (InGaZn) 3.12 -4.53 4.70 4.35 4.93 0.66", "O 141 (InGaZn) 3.17 4.14 3.98 3.73 4.29 0.81", "In 10 (6 O) 3.19 -206 -198 -197 -212 0.75", "O 129 (InZn3) 3.28 -2.42 -2.71 -2.58 -2.86 0.39", "Ga 26 (4 O) 3.45 14.9 17.8 17.9 18.7 0.46", "O 138 (In2GaZn) 3.45 -1.72 -2.22 -2.17 -2.32 0.86", "O 73 (InZn2) 3.48 2.75 2.48 2.28 2.61 0.32", "Ga 45 (4 O) 3.49 19.2 19.5 19.7 20.1 0.28", "O 166 (InGaZn2) 3.61 -2.99 -3.00 -2.85 -3.16 0.20", "O 89 (In3Ga) 3.65 1.83 -1.73 -1.62 -1.83 0.92", "Ga 36 (5 O) 3.88 -18.1 15.7 16.1 16.4 0.96", "O 126 (In2GaZn) 3.89 2.10 1.64 1.57 1.77 0.53", "Zn 48 (4 O) 3.92 24.2 24.5 24.9 24.6 0.06"]}, "run_times": ["r²SCAN ground state, with core levels and field gradients, in VASP, 2 runs (167 to 168 atoms): 502 to 1,029 s each on 16 vCPUs (AMD EPYC).", "LAK ground state, with core levels and field gradients, in VASP (167 atoms): 697 s on 16 vCPUs (AMD EPYC).", "HSE06 ground state, with core levels and field gradients, in VASP (167 atoms): 2,995 s on 16 vCPUs (Intel Xeon)."]}